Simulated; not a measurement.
{"material": "amorphous Ga₀.₆La₀.₄O₁.₅ on GaN", "family": "amorphous insulators on GaN and silicon carbide", "design": {"channel": "GaN", "host": "Ga", "guest": "La", "share": 0.4, "nitrogen": 0}, "what": "one periodic stack of amorphous Ga₀.₆La₀.₄O₁.₅ and GaN(0001), with two interfaces", "formula": "Ga148La18H18N120O78", "method": "Quenched from the melt with the learned potential PET-MAD, and partly relaxed in r²SCAN with the channel's inner planes held. The barriers use this stack's line-up, HSE06 edges for the channel, and dielectric-dependent PBE0 edges for the vibrating glass. The channel is two mirrored halves, whose backs are capped with hydrogen and face each other across a gap.", "check_against_measurements": {"summary": "Barriers for holes were compared with 18 photoemission values from three groups, mostly of simple oxides on GaN. A change of insulator within one group's values was 0.63 eV off, against 1.03 eV for predicting no change, but among the metal oxides alone it was hardly better than predicting no change. Barriers for electrons failed the same check (1.6 eV off, no better than no change), and oxynitrides, the interface's own dipole and the other properties are unchecked.", "properties": {"barrier for holes": {"bar": "missed, with an error in a change of 0.63 eV, where 0.5 was allowed and predicting no change gives 1.03", "least_change_taken_as_resolved": "0.65 eV"}}, "failed": {"barrier for electrons": "an error in a change of 1.63 eV, against a bar of 0.50 and 1.60 for predicting no change"}}, "known_limit": "Against 12 measured cases on GaN and SiC, ten of this method's conduction edges were within about 0.8 eV, as often high as low. MgO's was about 3 eV too low, and that of an oxide of Al and Ti 1.5 eV too high. So a change in the barrier for electrons between insulators was no better than predicting none.", "caveats": ["By our own rule, a cell is partly crystallised if its cations' strongest Bragg peak is over half a perfect crystal's. Glassy ones have 0.15 to 0.4 of it, and some lie between.", "The hybrid's gaps of these glasses can miss those of real films by about 2 eV either way. Silica's is 9.9 eV against a measured 8.9 (Afanas'ev and Stesmans, 2000), and MgO's barriers on GaN are 2.3 eV for holes and 0.1 for electrons, against a measured 1.2 and 2.8 (Supardan and colleagues, 2019)."], "against_photoemission": "This very pair wasn't compared. In the check's Ga₂O₃ on GaN, the insulator's conduction edge over the channel's valence edge is 0.38 eV below one group's measured value, and the barrier for holes is within 0.1 eV of one group's measured value. This design may miss by another amount.", "quench_ps": 13.8, "partly_crystallised": false, "strongest_bragg_peak_of_the_cations": 0.267, "barriers_ev": {"electrons": 1.033, "holes": 1.009}, "r2scan_gap_at_one_k_point_ev": 2.334, "largest_force_left_ev_angstrom": 0.281, "structure_from_learned_potential": {"lattice_angstrom": [[9.567, 5.524, 0.0], [-9.567, 5.524, 0.0], [0.0, 0.0, 47.366]], "sites_fractional": [["Ga", 0.0007, 0.4971, 0.5898], ["Ga", 0.1649, 0.8303, 0.5886], ["Ga", 0.9952, 0.9971, 0.5895], ["Ga", 0.1655, 0.3336, 0.5934], ["Ga", 0.3286, 0.6667, 0.5929], ["Ga", 0.3309, 0.1648, 0.5919], ["Ga", 0.4997, 0.4995, 0.5912], ["Ga", 0.6644, 0.8331, 0.5931], ["Ga", 0.4986, 0.9984, 0.5926], ["Ga", 0.6592, 0.3267, 0.5924], ["Ga", 0.8313, 0.66, 0.5938], ["Ga", 0.8298, 0.1685, 0.5916], ["N", 0.1654, 0.6643, 0.5773], ["N", 0.3337, 0.9997, 0.5781], ["N", 0.164, 0.1661, 0.5792], ["N", 0.3313, 0.5002, 0.579], ["N", 0.4977, 0.8305, 0.5795], ["N", 0.4961, 0.3309, 0.5787], ["N", 0.6687, 0.6685, 0.5797], ["N", 0.8295, 0.9997, 0.5788], ["N", 0.6624, 0.1644, 0.5781], ["N", 0.8293, 0.4942, 0.5788], ["N", 0.9942, 0.8284, 0.5782], ["N", 0.9998, 0.3297, 0.5783], ["Ga", 0.1671, 0.666, 0.5366], ["Ga", 0.3345, 0.0007, 0.5372], ["Ga", 0.167, 0.1675, 0.5376], ["Ga", 0.3327, 0.5001, 0.5378], ["Ga", 0.4996, 0.8329, 0.5379], ["Ga", 0.4998, 0.333, 0.5374], ["Ga", 0.6676, 0.6675, 0.538], ["Ga", 0.8322, 0.9999, 0.5374], ["Ga", 0.666, 0.1666, 0.5373], ["Ga", 0.8323, 0.4993, 0.5376], ["Ga", 0.9984, 0.8318, 0.5371], ["Ga", 0.0003, 0.3324, 0.5373], ["N", 0.0, 0.5, 0.524], ["N", 0.1667, 0.8333, 0.524], ["N", 0.0, 0.0, 0.524], ["N", 0.1667, 0.3333, 0.524], ["N", 0.3333, 0.6667, 0.524], ["N", 0.3333, 0.1667, 0.524], ["N", 0.5, 0.5, 0.524], ["N", 0.6667, 0.8333, 0.524], ["N", 0.5, 0.0, 0.524], ["N", 0.6667, 0.3333, 0.524], ["N", 0.8333, 0.6667, 0.524], ["N", 0.8333, 0.1667, 0.524], ["Ga", 0.0, 0.5, 0.4827], ["Ga", 0.1667, 0.8333, 0.4827], ["Ga", 0.0, 0.0, 0.4827], ["Ga", 0.1667, 0.3333, 0.4827], ["Ga", 0.3333, 0.6667, 0.4827], ["Ga", 0.3333, 0.1667, 0.4827], ["Ga", 0.5, 0.5, 0.4827], ["Ga", 0.6667, 0.8333, 0.4827], ["Ga", 0.5, 0.0, 0.4827], ["Ga", 0.6667, 0.3333, 0.4827], ["Ga", 0.8333, 0.6667, 0.4827], ["Ga", 0.8333, 0.1667, 0.4827], ["N", 0.1667, 0.6667, 0.4692], ["N", 0.3333, 1.0, 0.4692], ["N", 0.1667, 0.1667, 0.4692], ["N", 0.3333, 0.5, 0.4692], ["N", 0.5, 0.8333, 0.4692], ["N", 0.5, 0.3333, 0.4692], ["N", 0.6667, 0.6667, 0.4692], ["N", 0.8333, 1.0, 0.4692], ["N", 0.6667, 0.1667, 0.4692], ["N", 0.8333, 0.5, 0.4692], ["N", 0.0, 0.8333, 0.4692], ["N", 1.0, 0.3333, 0.4692], ["Ga", 0.1667, 0.6667, 0.4279], ["Ga", 0.3333, 1.0, 0.4279], ["Ga", 0.1667, 0.1667, 0.4279], ["Ga", 0.3333, 0.5, 0.4279], ["Ga", 0.5, 0.8333, 0.4279], ["Ga", 0.5, 0.3333, 0.4279], ["Ga", 0.6667, 0.6667, 0.4279], ["Ga", 0.8333, 1.0, 0.4279], ["Ga", 0.6667, 0.1667, 0.4279], ["Ga", 0.8333, 0.5, 0.4279], ["Ga", 0.0, 0.8333, 0.4279], ["Ga", 1.0, 0.3333, 0.4279], ["N", 0.0, 0.5, 0.4143], ["N", 0.1667, 0.8333, 0.4143], ["N", 0.0, 0.0, 0.4143], ["N", 0.1667, 0.3333, 0.4143], ["N", 0.3333, 0.6667, 0.4143], ["N", 0.3333, 0.1667, 0.4143], ["N", 0.5, 0.5, 0.4143], ["N", 0.6667, 0.8333, 0.4143], ["N", 0.5, 0.0, 0.4143], ["N", 0.6667, 0.3333, 0.4143], ["N", 0.8333, 0.6667, 0.4143], ["N", 0.8333, 0.1667, 0.4143], ["Ga", 0.0, 0.5, 0.373], ["Ga", 0.1667, 0.8333, 0.373], ["Ga", 0.0, 0.0, 0.373], ["Ga", 0.1667, 0.3333, 0.373], ["Ga", 0.3333, 0.6667, 0.373], ["Ga", 0.3333, 0.1667, 0.373], ["Ga", 0.5, 0.5, 0.373], ["Ga", 0.6667, 0.8333, 0.373], ["Ga", 0.5, 0.0, 0.373], ["Ga", 0.6667, 0.3333, 0.373], ["Ga", 0.8333, 0.6667, 0.373], ["Ga", 0.8333, 0.1667, 0.373], ["N", 0.1667, 0.6667, 0.3595], ["N", 0.3333, 1.0, 0.3595], ["N", 0.1667, 0.1667, 0.3595], ["N", 0.3333, 0.5, 0.3595], ["N", 0.5, 0.8333, 0.3595], ["N", 0.5, 0.3333, 0.3595], ["N", 0.6667, 0.6667, 0.3595], ["N", 0.8333, 1.0, 0.3595], ["N", 0.6667, 0.1667, 0.3595], ["N", 0.8333, 0.5, 0.3595], ["N", 0.0, 0.8333, 0.3595], ["N", 1.0, 0.3333, 0.3595], ["H", 0.3333, 1.0, 0.338], ["H", 0.1667, 0.1667, 0.338], ["H", 0.3333, 0.5, 0.338], ["H", 0.5, 0.8333, 0.338], ["H", 0.6667, 0.6667, 0.338], ["H", 0.6667, 0.1667, 0.338], ["H", 0.8333, 0.5, 0.338], ["H", 0.0, 0.8333, 0.338], ["H", 1.0, 0.3333, 0.338], ["Ga", 0.0054, 0.4991, 0.9997], ["Ga", 0.1718, 0.8325, 0.0016], ["Ga", 0.0039, 0.9981, 0.0022], ["Ga", 0.1705, 0.3287, 0.001], ["Ga", 0.3384, 0.6666, 0.001], ["Ga", 0.3366, 0.1617, 0.9985], ["Ga", 0.5048, 0.5017, 0.9959], ["Ga", 0.6676, 0.8308, 0.0011], ["Ga", 0.5033, 0.9991, 0.0006], ["Ga", 0.6721, 0.335, 0.0], ["Ga", 0.833, 0.6631, 0.0001], ["Ga", 0.8362, 0.1677, 0.0042], ["N", 0.171, 0.6661, 0.0136], ["N", 0.3369, 0.9989, 0.0141], ["N", 0.1715, 0.163, 0.0135], ["N", 0.3385, 0.499, 0.013], ["N", 0.5032, 0.8326, 0.0141], ["N", 0.501, 0.3328, 0.0119], ["N", 0.6675, 0.6649, 0.0133], ["N", 0.8356, 0.9968, 0.0144], ["N", 0.6668, 0.166, 0.0143], ["N", 0.8398, 0.5009, 0.0136], ["N", 0.0026, 0.8305, 0.0139], ["N", 0.0058, 0.3338, 0.0147], ["Ga", 0.1671, 0.6663, 0.0549], ["Ga", 0.3339, 0.0006, 0.055], ["Ga", 0.168, 0.1665, 0.055], ["Ga", 0.3351, 0.5, 0.0543], ["Ga", 0.5003, 0.8334, 0.0552], ["Ga", 0.4999, 0.3338, 0.0536], ["Ga", 0.666, 0.6655, 0.0545], ["Ga", 0.8333, 0.9989, 0.0556], ["Ga", 0.6658, 0.1668, 0.0553], ["Ga", 0.8344, 0.5001, 0.0547], ["Ga", 0.0, 0.8324, 0.0551], ["Ga", 0.0016, 0.3345, 0.0554], ["N", 0.0, 0.5, 0.0683], ["N", 0.1667, 0.8333, 0.0683], ["N", 0.0, 0.0, 0.0683], ["N", 0.1667, 0.3333, 0.0683], ["N", 0.3333, 0.6667, 0.0683], ["N", 0.3333, 0.1667, 0.0683], ["N", 0.5, 0.5, 0.0683], ["N", 0.6667, 0.8333, 0.0683], ["N", 0.5, 0.0, 0.0683], ["N", 0.6667, 0.3333, 0.0683], ["N", 0.8333, 0.6667, 0.0683], ["N", 0.8333, 0.1667, 0.0683], ["Ga", 0.0, 0.5, 0.1097], ["Ga", 0.1667, 0.8333, 0.1097], ["Ga", 0.0, 0.0, 0.1097], ["Ga", 0.1667, 0.3333, 0.1097], ["Ga", 0.3333, 0.6667, 0.1097], ["Ga", 0.3333, 0.1667, 0.1097], ["Ga", 0.5, 0.5, 0.1097], ["Ga", 0.6667, 0.8333, 0.1097], ["Ga", 0.5, 0.0, 0.1097], ["Ga", 0.6667, 0.3333, 0.1097], ["Ga", 0.8333, 0.6667, 0.1097], ["Ga", 0.8333, 0.1667, 0.1097], ["N", 0.1667, 0.6667, 0.1232], ["N", 0.3333, 1.0, 0.1232], ["N", 0.1667, 0.1667, 0.1232], ["N", 0.3333, 0.5, 0.1232], ["N", 0.5, 0.8333, 0.1232], ["N", 0.5, 0.3333, 0.1232], ["N", 0.6667, 0.6667, 0.1232], ["N", 0.8333, 1.0, 0.1232], ["N", 0.6667, 0.1667, 0.1232], ["N", 0.8333, 0.5, 0.1232], ["N", 0.0, 0.8333, 0.1232], ["N", 1.0, 0.3333, 0.1232], ["Ga", 0.1667, 0.6667, 0.1645], ["Ga", 0.3333, 1.0, 0.1645], ["Ga", 0.1667, 0.1667, 0.1645], ["Ga", 0.3333, 0.5, 0.1645], ["Ga", 0.5, 0.8333, 0.1645], ["Ga", 0.5, 0.3333, 0.1645], ["Ga", 0.6667, 0.6667, 0.1645], ["Ga", 0.8333, 1.0, 0.1645], ["Ga", 0.6667, 0.1667, 0.1645], ["Ga", 0.8333, 0.5, 0.1645], ["Ga", 0.0, 0.8333, 0.1645], ["Ga", 1.0, 0.3333, 0.1645], ["N", 0.0, 0.5, 0.178], ["N", 0.1667, 0.8333, 0.178], ["N", 0.0, 0.0, 0.178], ["N", 0.1667, 0.3333, 0.178], ["N", 0.3333, 0.6667, 0.178], ["N", 0.3333, 0.1667, 0.178], ["N", 0.5, 0.5, 0.178], ["N", 0.6667, 0.8333, 0.178], ["N", 0.5, 0.0, 0.178], ["N", 0.6667, 0.3333, 0.178], ["N", 0.8333, 0.6667, 0.178], ["N", 0.8333, 0.1667, 0.178], ["Ga", 0.0, 0.5, 0.2193], ["Ga", 0.1667, 0.8333, 0.2193], ["Ga", 0.0, 0.0, 0.2193], ["Ga", 0.1667, 0.3333, 0.2193], ["Ga", 0.3333, 0.6667, 0.2193], ["Ga", 0.3333, 0.1667, 0.2193], ["Ga", 0.5, 0.5, 0.2193], ["Ga", 0.6667, 0.8333, 0.2193], ["Ga", 0.5, 0.0, 0.2193], ["Ga", 0.6667, 0.3333, 0.2193], ["Ga", 0.8333, 0.6667, 0.2193], ["Ga", 0.8333, 0.1667, 0.2193], ["N", 0.1667, 0.6667, 0.2328], ["N", 0.3333, 1.0, 0.2328], ["N", 0.1667, 0.1667, 0.2328], ["N", 0.3333, 0.5, 0.2328], ["N", 0.5, 0.8333, 0.2328], ["N", 0.5, 0.3333, 0.2328], ["N", 0.6667, 0.6667, 0.2328], ["N", 0.8333, 1.0, 0.2328], ["N", 0.6667, 0.1667, 0.2328], ["N", 0.8333, 0.5, 0.2328], ["N", 0.0, 0.8333, 0.2328], ["N", 1.0, 0.3333, 0.2328], ["H", 0.3333, 1.0, 0.2544], ["H", 0.1667, 0.1667, 0.2544], ["H", 0.3333, 0.5, 0.2544], ["H", 0.5, 0.8333, 0.2544], ["H", 0.6667, 0.6667, 0.2544], ["H", 0.6667, 0.1667, 0.2544], ["H", 0.8333, 0.5, 0.2544], ["H", 0.0, 0.8333, 0.2544], ["H", 1.0, 0.3333, 0.2544], ["O", 0.3537, 0.3063, 0.8846], ["O", 0.9974, 0.4916, 0.6288], ["Ga", 0.8894, 0.7832, 0.8431], ["O", 0.419, 0.8908, 0.7869], ["O", 0.0245, 0.4065, 0.7823], ["La", 0.2481, 0.8111, 0.8264], ["Ga", 0.8256, 0.6537, 0.7394], ["O", 0.8599, 0.6068, 0.8335], ["O", 0.8488, 0.0497, 0.6732], ["O", 0.4484, 0.3368, 0.7639], ["Ga", 0.3269, 0.9732, 0.9408], ["O", 0.5145, 0.003, 0.6313], ["O", 0.151, 0.5361, 0.8363], ["O", 0.7202, 0.2188, 0.7698], ["Ga", 0.8432, 0.9051, 0.6528], ["La", 0.2336, 0.1488, 0.8432], ["Ga", 0.6194, 0.8181, 0.8558], ["Ga", 0.0081, 0.8764, 0.7004], ["O", 0.6666, 0.8521, 0.9608], ["O", 0.3577, 0.5998, 0.7957], ["O", 0.1749, 0.3542, 0.6328], ["O", 0.5325, 0.5147, 0.9576], ["O", 0.378, 0.0421, 0.841], ["O", 0.3359, 0.1366, 0.9592], ["O", 0.2351, 0.3213, 0.8114], ["O", 0.4782, 0.6083, 0.8563], ["Ga", 0.826, 0.4612, 0.6426], ["O", 0.7652, 0.7894, 0.8681], ["La", 0.5183, 0.3276, 0.9327], ["O", 0.8926, 0.4662, 0.6781], ["La", 0.7021, 0.4327, 0.8028], ["O", 0.1336, 0.2601, 0.7579], ["La", 0.4614, 0.1224, 0.6664], ["O", 0.6487, 0.5663, 0.724], ["Ga", 0.2936, 0.494, 0.7061], ["O", 0.9971, 0.9821, 0.6296], ["La", 0.9877, 0.3028, 0.6663], ["O", 0.8399, 0.1584, 0.9658], ["O", 0.6044, 0.8126, 0.7549], ["La", 0.1302, 0.675, 0.6632], ["O", 0.621, 0.2152, 0.911], ["Ga", 0.8359, 0.0067, 0.9509], ["O", 0.3771, 0.8683, 0.9152], ["La", 0.6433, 0.0546, 0.8083], ["Ga", 0.3418, 0.5136, 0.6433], ["Ga", 0.264, 0.2467, 0.7779], ["O", 0.3971, 0.0582, 0.7361], ["O", 0.8715, 0.8202, 0.757], ["O", 0.9937, 0.0118, 0.7186], ["O", 0.3134, 0.1396, 0.631], ["O", 0.8193, 0.0439, 0.7792], ["La", 0.7093, 0.6992, 0.9192], ["O", 0.3741, 0.5479, 0.741], ["O", 0.3066, 0.6536, 0.6322], ["La", 0.5932, 0.2677, 0.7349], ["La", 0.9341, 0.4654, 0.8567], ["O", 0.9681, 0.8034, 0.9113], ["O", 0.8313, 0.7915, 0.6819], ["O", 0.9902, 0.9867, 0.9616], ["O", 0.6817, 0.8619, 0.6332], ["Ga", 0.1203, 0.8538, 0.8884], ["O", 0.1835, 0.3294, 0.9623], ["O", 0.8922, 0.2866, 0.8845], ["O", 0.1367, 0.7046, 0.876], ["O", 0.9146, 0.2203, 0.7267], ["Ga", 0.192, 0.4916, 0.949], ["La", 0.748, 0.9749, 0.7188], ["Ga", 0.0042, 0.8271, 0.9489], ["Ga", 0.9009, 0.2291, 0.7669], ["O", 0.4462, 0.8332, 0.8527], ["O", 0.0568, 0.1465, 0.8701], ["O", 0.1621, 0.8308, 0.6272], ["O", 0.1288, 0.8026, 0.7761], ["O", 0.6236, 0.8026, 0.8156], ["O", 0.426, 0.5627, 0.6788], ["La", 0.6299, 0.5423, 0.6715], ["Ga", 0.3086, 0.9063, 0.7579], ["O", 0.2891, 0.7409, 0.7421], ["O", 0.1759, 0.4399, 0.9122], ["O", 0.6949, 0.3466, 0.9621], ["O", 0.7155, 0.0181, 0.8587], ["O", 0.081, 0.8925, 0.8519], ["La", 0.055, 0.5626, 0.7415], ["Ga", 0.4849, 0.8234, 0.9411], ["O", 0.7338, 0.2832, 0.8304], ["O", 0.5386, 0.7587, 0.9093], ["O", 0.8415, 0.6827, 0.9616], ["O", 0.8856, 0.0665, 0.9152], ["Ga", 0.8825, 0.118, 0.8774], ["O", 0.1645, 0.9341, 0.6781], ["Ga", 0.1547, 0.9813, 0.6414], ["O", 0.1954, 0.0657, 0.7901], ["Ga", 0.7434, 0.8332, 0.784], ["O", 0.8219, 0.5045, 0.757], ["O", 0.1857, 0.3076, 0.6948], ["O", 0.821, 0.1781, 0.6302], ["Ga", 0.506, 0.4577, 0.8678], ["O", 0.1669, 0.8426, 0.9617], ["O", 0.1551, 0.5364, 0.6979], ["Ga", 0.1774, 0.4488, 0.806], ["La", 0.5144, 0.0488, 0.8788], ["La", 0.8394, 0.3084, 0.9323], ["O", 0.5527, 0.3208, 0.6903], ["O", 0.6241, 0.6097, 0.7845], ["Ga", 0.504, 0.594, 0.8159], ["O", 0.8225, 0.6266, 0.6329], ["O", 0.99, 0.7185, 0.7175], ["O", 0.3443, 0.662, 0.961], ["O", 0.2533, 0.018, 0.9067], ["Ga", 0.0791, 0.1977, 0.723], ["Ga", 0.0334, 0.9007, 0.7812], ["Ga", 0.4187, 0.7263, 0.7647], ["O", 0.5176, 0.4306, 0.8295], ["Ga", 0.6757, 0.0256, 0.6497], ["O", 0.6172, 0.0478, 0.6862], ["Ga", 0.5186, 0.5245, 0.7523], ["La", 0.1562, 0.2038, 0.9163], ["O", 0.901, 0.8682, 0.8088], ["La", 0.3106, 0.6426, 0.8849], ["O", 0.032, 0.4914, 0.9612], ["O", 0.6509, 0.3263, 0.632], ["O", 0.4793, 0.971, 0.962], ["O", 0.6374, 0.4983, 0.8949], ["O", 0.4927, 0.5053, 0.6296]]}, "structure_after_r2scan": {"lattice_angstrom": [[9.567, 5.524, 0.0], [-9.567, 5.524, 0.0], [0.0, 0.0, 47.366]], "sites_fractional": [["Ga", 0.0025, 0.4991, 0.5904], ["Ga", 0.1666, 0.8312, 0.5888], ["Ga", 0.9977, 0.9987, 0.5898], ["Ga", 0.1667, 0.3343, 0.5929], ["Ga", 0.3316, 0.6663, 0.5935], ["Ga", 0.333, 0.166, 0.5919], ["Ga", 0.5013, 0.5006, 0.5921], ["Ga", 0.6662, 0.834, 0.5934], ["Ga", 0.5, 0.9995, 0.5922], ["Ga", 0.6644, 0.33, 0.593], ["Ga", 0.8321, 0.663, 0.5938], ["Ga", 0.8307, 0.1687, 0.5912], ["N", 0.1682, 0.6654, 0.5777], ["N", 0.3348, 0.0007, 0.5779], ["N", 0.1661, 0.1671, 0.579], ["N", 0.3335, 0.5006, 0.5789], ["N", 0.4996, 0.8312, 0.5796], ["N", 0.4995, 0.3326, 0.5792], ["N", 0.6689, 0.6693, 0.5797], ["N", 0.8314, 0.0, 0.5787], ["N", 0.6639, 0.1665, 0.5779], ["N", 0.8322, 0.4977, 0.5789], ["N", 0.9961, 0.8301, 0.5782], ["N", 0.0006, 0.3315, 0.5782], ["Ga", 0.1675, 0.6662, 0.537], ["Ga", 0.3346, 0.0008, 0.5372], ["Ga", 0.1672, 0.1676, 0.5376], ["Ga", 0.3332, 0.5003, 0.5379], ["Ga", 0.4998, 0.8328, 0.5381], ["Ga", 0.5003, 0.3333, 0.5378], ["Ga", 0.6674, 0.6675, 0.5381], ["Ga", 0.8324, 0.9999, 0.5375], ["Ga", 0.6661, 0.167, 0.5374], ["Ga", 0.8327, 0.4997, 0.5378], ["Ga", 0.9985, 0.832, 0.5372], ["Ga", 0.0004, 0.3329, 0.5374], ["N", 0.0, 0.5, 0.524], ["N", 0.1667, 0.8333, 0.524], ["N", 0.0, 0.0, 0.524], ["N", 0.1667, 0.3333, 0.524], ["N", 0.3333, 0.6667, 0.524], ["N", 0.3333, 0.1667, 0.524], ["N", 0.5, 0.5, 0.524], ["N", 0.6667, 0.8333, 0.524], ["N", 0.5, 0.0, 0.524], ["N", 0.6667, 0.3333, 0.524], ["N", 0.8333, 0.6667, 0.524], ["N", 0.8333, 0.1667, 0.524], ["Ga", 0.0, 0.5, 0.4827], ["Ga", 0.1667, 0.8333, 0.4827], ["Ga", 0.0, 0.0, 0.4827], ["Ga", 0.1667, 0.3333, 0.4827], ["Ga", 0.3333, 0.6667, 0.4827], ["Ga", 0.3333, 0.1667, 0.4827], ["Ga", 0.5, 0.5, 0.4827], ["Ga", 0.6667, 0.8333, 0.4827], ["Ga", 0.5, 0.0, 0.4827], ["Ga", 0.6667, 0.3333, 0.4827], ["Ga", 0.8333, 0.6667, 0.4827], ["Ga", 0.8333, 0.1667, 0.4827], ["N", 0.1667, 0.6667, 0.4692], ["N", 0.3333, 1.0, 0.4692], ["N", 0.1667, 0.1667, 0.4692], ["N", 0.3333, 0.5, 0.4692], ["N", 0.5, 0.8333, 0.4692], ["N", 0.5, 0.3333, 0.4692], ["N", 0.6667, 0.6667, 0.4692], ["N", 0.8333, 1.0, 0.4692], ["N", 0.6667, 0.1667, 0.4692], ["N", 0.8333, 0.5, 0.4692], ["N", 0.0, 0.8333, 0.4692], ["N", 1.0, 0.3333, 0.4692], ["Ga", 0.1667, 0.6667, 0.4279], ["Ga", 0.3333, 1.0, 0.4279], ["Ga", 0.1667, 0.1667, 0.4279], ["Ga", 0.3333, 0.5, 0.4279], ["Ga", 0.5, 0.8333, 0.4279], ["Ga", 0.5, 0.3333, 0.4279], ["Ga", 0.6667, 0.6667, 0.4279], ["Ga", 0.8333, 1.0, 0.4279], ["Ga", 0.6667, 0.1667, 0.4279], ["Ga", 0.8333, 0.5, 0.4279], ["Ga", 0.0, 0.8333, 0.4279], ["Ga", 1.0, 0.3333, 0.4279], ["N", 0.0, 0.5, 0.4143], ["N", 0.1667, 0.8333, 0.4143], ["N", 0.0, 0.0, 0.4143], ["N", 0.1667, 0.3333, 0.4143], ["N", 0.3333, 0.6667, 0.4143], ["N", 0.3333, 0.1667, 0.4143], ["N", 0.5, 0.5, 0.4143], ["N", 0.6667, 0.8333, 0.4143], ["N", 0.5, 0.0, 0.4143], ["N", 0.6667, 0.3333, 0.4143], ["N", 0.8333, 0.6667, 0.4143], ["N", 0.8333, 0.1667, 0.4143], ["Ga", 0.0, 0.5, 0.373], ["Ga", 0.1667, 0.8333, 0.373], ["Ga", 0.0, 0.0, 0.373], ["Ga", 0.1667, 0.3333, 0.373], ["Ga", 0.3333, 0.6667, 0.373], ["Ga", 0.3333, 0.1667, 0.373], ["Ga", 0.5, 0.5, 0.373], ["Ga", 0.6667, 0.8333, 0.373], ["Ga", 0.5, 0.0, 0.373], ["Ga", 0.6667, 0.3333, 0.373], ["Ga", 0.8333, 0.6667, 0.373], ["Ga", 0.8333, 0.1667, 0.373], ["N", 0.1667, 0.6667, 0.3595], ["N", 0.3333, 1.0, 0.3595], ["N", 0.1667, 0.1667, 0.3595], ["N", 0.3333, 0.5, 0.3595], ["N", 0.5, 0.8333, 0.3595], ["N", 0.5, 0.3333, 0.3595], ["N", 0.6667, 0.6667, 0.3595], ["N", 0.8333, 1.0, 0.3595], ["N", 0.6667, 0.1667, 0.3595], ["N", 0.8333, 0.5, 0.3595], ["N", 0.0, 0.8333, 0.3595], ["N", 1.0, 0.3333, 0.3595], ["H", 0.3333, 1.0, 0.338], ["H", 0.1667, 0.1667, 0.338], ["H", 0.3333, 0.5, 0.338], ["H", 0.5, 0.8333, 0.338], ["H", 0.6667, 0.6667, 0.338], ["H", 0.6667, 0.1667, 0.338], ["H", 0.8333, 0.5, 0.338], ["H", 0.0, 0.8333, 0.338], ["H", 1.0, 0.3333, 0.338], ["Ga", 0.0032, 0.5005, 0.9995], ["Ga", 0.1677, 0.8338, 0.0016], ["Ga", 0.0008, 0.0009, 0.0021], ["Ga", 0.168, 0.3303, 0.0007], ["Ga", 0.3366, 0.6689, 0.0007], ["Ga", 0.3343, 0.1635, 0.9988], ["Ga", 0.5022, 0.504, 0.9963], ["Ga", 0.6651, 0.8325, 0.0005], ["Ga", 0.5006, 0.0008, 0.0005], ["Ga", 0.6687, 0.3366, 0.9999], ["Ga", 0.8299, 0.6645, 0.0], ["Ga", 0.8335, 0.1701, 0.0045], ["N", 0.169, 0.6679, 0.0135], ["N", 0.334, 0.9997, 0.0141], ["N", 0.1692, 0.1649, 0.0136], ["N", 0.3358, 0.501, 0.0129], ["N", 0.5015, 0.8345, 0.0139], ["N", 0.4986, 0.3349, 0.0122], ["N", 0.6653, 0.6672, 0.0133], ["N", 0.8327, 0.9986, 0.0144], ["N", 0.6638, 0.1679, 0.0145], ["N", 0.8378, 0.5024, 0.0134], ["N", 0.9996, 0.8328, 0.0139], ["N", 0.0041, 0.3357, 0.0147], ["Ga", 0.1669, 0.6665, 0.0548], ["Ga", 0.3336, 0.0006, 0.0549], ["Ga", 0.1678, 0.1669, 0.0548], ["Ga", 0.3347, 0.5003, 0.0542], ["Ga", 0.5002, 0.8335, 0.055], ["Ga", 0.4995, 0.3341, 0.0537], ["Ga", 0.6658, 0.666, 0.0544], ["Ga", 0.8329, 0.9989, 0.0554], ["Ga", 0.6652, 0.167, 0.0553], ["Ga", 0.8342, 0.5004, 0.0545], ["Ga", 0.9995, 0.8327, 0.055], ["Ga", 0.0016, 0.3349, 0.0553], ["N", 0.0, 0.5, 0.0683], ["N", 0.1667, 0.8333, 0.0683], ["N", 0.0, 0.0, 0.0683], ["N", 0.1667, 0.3333, 0.0683], ["N", 0.3333, 0.6667, 0.0683], ["N", 0.3333, 0.1667, 0.0683], ["N", 0.5, 0.5, 0.0683], ["N", 0.6667, 0.8333, 0.0683], ["N", 0.5, 0.0, 0.0683], ["N", 0.6667, 0.3333, 0.0683], ["N", 0.8333, 0.6667, 0.0683], ["N", 0.8333, 0.1667, 0.0683], ["Ga", 0.0, 0.5, 0.1097], ["Ga", 0.1667, 0.8333, 0.1097], ["Ga", 0.0, 0.0, 0.1097], ["Ga", 0.1667, 0.3333, 0.1097], ["Ga", 0.3333, 0.6667, 0.1097], ["Ga", 0.3333, 0.1667, 0.1097], ["Ga", 0.5, 0.5, 0.1097], ["Ga", 0.6667, 0.8333, 0.1097], ["Ga", 0.5, 0.0, 0.1097], ["Ga", 0.6667, 0.3333, 0.1097], ["Ga", 0.8333, 0.6667, 0.1097], ["Ga", 0.8333, 0.1667, 0.1097], ["N", 0.1667, 0.6667, 0.1232], ["N", 0.3333, 1.0, 0.1232], ["N", 0.1667, 0.1667, 0.1232], ["N", 0.3333, 0.5, 0.1232], ["N", 0.5, 0.8333, 0.1232], ["N", 0.5, 0.3333, 0.1232], ["N", 0.6667, 0.6667, 0.1232], ["N", 0.8333, 1.0, 0.1232], ["N", 0.6667, 0.1667, 0.1232], ["N", 0.8333, 0.5, 0.1232], ["N", 0.0, 0.8333, 0.1232], ["N", 1.0, 0.3333, 0.1232], ["Ga", 0.1667, 0.6667, 0.1645], ["Ga", 0.3333, 1.0, 0.1645], ["Ga", 0.1667, 0.1667, 0.1645], ["Ga", 0.3333, 0.5, 0.1645], ["Ga", 0.5, 0.8333, 0.1645], ["Ga", 0.5, 0.3333, 0.1645], ["Ga", 0.6667, 0.6667, 0.1645], ["Ga", 0.8333, 1.0, 0.1645], ["Ga", 0.6667, 0.1667, 0.1645], ["Ga", 0.8333, 0.5, 0.1645], ["Ga", 0.0, 0.8333, 0.1645], ["Ga", 1.0, 0.3333, 0.1645], ["N", 0.0, 0.5, 0.178], ["N", 0.1667, 0.8333, 0.178], ["N", 0.0, 0.0, 0.178], ["N", 0.1667, 0.3333, 0.178], ["N", 0.3333, 0.6667, 0.178], ["N", 0.3333, 0.1667, 0.178], ["N", 0.5, 0.5, 0.178], ["N", 0.6667, 0.8333, 0.178], ["N", 0.5, 0.0, 0.178], ["N", 0.6667, 0.3333, 0.178], ["N", 0.8333, 0.6667, 0.178], ["N", 0.8333, 0.1667, 0.178], ["Ga", 0.0, 0.5, 0.2193], ["Ga", 0.1667, 0.8333, 0.2193], ["Ga", 0.0, 0.0, 0.2193], ["Ga", 0.1667, 0.3333, 0.2193], ["Ga", 0.3333, 0.6667, 0.2193], ["Ga", 0.3333, 0.1667, 0.2193], ["Ga", 0.5, 0.5, 0.2193], ["Ga", 0.6667, 0.8333, 0.2193], ["Ga", 0.5, 0.0, 0.2193], ["Ga", 0.6667, 0.3333, 0.2193], ["Ga", 0.8333, 0.6667, 0.2193], ["Ga", 0.8333, 0.1667, 0.2193], ["N", 0.1667, 0.6667, 0.2328], ["N", 0.3333, 1.0, 0.2328], ["N", 0.1667, 0.1667, 0.2328], ["N", 0.3333, 0.5, 0.2328], ["N", 0.5, 0.8333, 0.2328], ["N", 0.5, 0.3333, 0.2328], ["N", 0.6667, 0.6667, 0.2328], ["N", 0.8333, 1.0, 0.2328], ["N", 0.6667, 0.1667, 0.2328], ["N", 0.8333, 0.5, 0.2328], ["N", 0.0, 0.8333, 0.2328], ["N", 1.0, 0.3333, 0.2328], ["H", 0.3333, 1.0, 0.2544], ["H", 0.1667, 0.1667, 0.2544], ["H", 0.3333, 0.5, 0.2544], ["H", 0.5, 0.8333, 0.2544], ["H", 0.6667, 0.6667, 0.2544], ["H", 0.6667, 0.1667, 0.2544], ["H", 0.8333, 0.5, 0.2544], ["H", 0.0, 0.8333, 0.2544], ["H", 1.0, 0.3333, 0.2544], ["O", 0.3363, 0.304, 0.8824], ["O", 0.0009, 0.5011, 0.6293], ["Ga", 0.872, 0.8002, 0.8438], ["O", 0.3931, 0.9022, 0.7875], ["O", 0.0083, 0.412, 0.7791], ["La", 0.2209, 0.8201, 0.826], ["Ga", 0.8212, 0.6788, 0.7424], ["O", 0.8382, 0.6229, 0.8342], ["O", 0.8503, 0.0562, 0.6737], ["O", 0.452, 0.3731, 0.7654], ["Ga", 0.3161, 0.9765, 0.9415], ["O", 0.5156, 0.0047, 0.6307], ["O", 0.127, 0.5542, 0.8343], ["O", 0.6915, 0.2267, 0.7708], ["Ga", 0.8521, 0.9159, 0.6532], ["La", 0.2096, 0.1628, 0.8396], ["Ga", 0.5987, 0.8318, 0.86], ["Ga", 0.0164, 0.8894, 0.7016], ["O", 0.6618, 0.8568, 0.9602], ["O", 0.3429, 0.6156, 0.7947], ["O", 0.1715, 0.353, 0.6319], ["O", 0.5249, 0.5203, 0.9579], ["O", 0.3575, 0.0578, 0.8391], ["O", 0.333, 0.1407, 0.9597], ["O", 0.2098, 0.3384, 0.8085], ["O", 0.4565, 0.6197, 0.8575], ["Ga", 0.8359, 0.4838, 0.6441], ["O", 0.7503, 0.8052, 0.8696], ["La", 0.5078, 0.3342, 0.9327], ["O", 0.9067, 0.4965, 0.6795], ["La", 0.6795, 0.4499, 0.8029], ["O", 0.1952, 0.3417, 0.745], ["La", 0.4825, 0.145, 0.6647], ["O", 0.6514, 0.6102, 0.7243], ["Ga", 0.2789, 0.4782, 0.7097], ["O", 0.0043, 0.988, 0.6298], ["La", 0.9847, 0.3087, 0.6647], ["O", 0.8307, 0.1627, 0.9663], ["O", 0.5949, 0.8573, 0.759], ["La", 0.1549, 0.6873, 0.6636], ["O", 0.613, 0.2262, 0.9099], ["Ga", 0.8305, 0.0145, 0.9507], ["O", 0.3586, 0.8691, 0.9159], ["La", 0.6127, 0.0611, 0.8107], ["Ga", 0.3379, 0.5037, 0.6449], ["Ga", 0.2602, 0.2861, 0.775], ["O", 0.3652, 0.0641, 0.7373], ["O", 0.8498, 0.845, 0.7585], ["O", 0.002, 0.021, 0.7215], ["O", 0.3183, 0.142, 0.631], ["O", 0.8113, 0.0706, 0.7881], ["La", 0.6963, 0.707, 0.9191], ["O", 0.3977, 0.6045, 0.7377], ["O", 0.314, 0.6519, 0.6328], ["La", 0.5614, 0.2692, 0.7373], ["La", 0.909, 0.4746, 0.8561], ["O", 0.9538, 0.8192, 0.9119], ["O", 0.8394, 0.8057, 0.6829], ["O", 0.9832, 0.993, 0.9617], ["O", 0.6869, 0.8632, 0.6334], ["Ga", 0.1031, 0.8654, 0.8885], ["O", 0.1775, 0.3313, 0.962], ["O", 0.8944, 0.3078, 0.8851], ["O", 0.1113, 0.7109, 0.8771], ["O", 0.8981, 0.2088, 0.7304], ["Ga", 0.1892, 0.4949, 0.9489], ["La", 0.7393, 0.9632, 0.7187], ["Ga", 0.9952, 0.8334, 0.9491], ["Ga", 0.8642, 0.2336, 0.7689], ["O", 0.424, 0.8476, 0.854], ["O", 0.0392, 0.1561, 0.8692], ["O", 0.1641, 0.8329, 0.6273], ["O", 0.1093, 0.8323, 0.7807], ["O", 0.6054, 0.8204, 0.8192], ["O", 0.4107, 0.5403, 0.6809], ["La", 0.6325, 0.559, 0.6736], ["Ga", 0.2751, 0.912, 0.7591], ["O", 0.2515, 0.7427, 0.7447], ["O", 0.1841, 0.4502, 0.912], ["O", 0.6843, 0.35, 0.9619], ["O", 0.6923, 0.0329, 0.8619], ["O", 0.0652, 0.9069, 0.8525], ["La", 0.0258, 0.5537, 0.7372], ["Ga", 0.4764, 0.8308, 0.9403], ["O", 0.7142, 0.3006, 0.8307], ["O", 0.534, 0.7782, 0.9074], ["O", 0.8345, 0.6869, 0.9617], ["O", 0.8778, 0.084, 0.9156], ["Ga", 0.8667, 0.1311, 0.8776], ["O", 0.1669, 0.933, 0.6786], ["Ga", 0.1603, 0.9841, 0.6422], ["O", 0.173, 0.1025, 0.7854], ["Ga", 0.7285, 0.8602, 0.7877], ["O", 0.801, 0.5178, 0.7576], ["O", 0.1593, 0.299, 0.6911], ["O", 0.819, 0.1731, 0.6295], ["Ga", 0.4825, 0.4662, 0.8674], ["O", 0.1567, 0.8458, 0.962], ["O", 0.1532, 0.5354, 0.6982], ["Ga", 0.1591, 0.4707, 0.8042], ["La", 0.481, 0.0587, 0.8791], ["La", 0.8285, 0.3109, 0.9323], ["O", 0.5671, 0.3386, 0.6912], ["O", 0.6162, 0.6419, 0.7861], ["Ga", 0.4875, 0.6162, 0.8168], ["O", 0.8192, 0.6372, 0.6329], ["O", 0.9894, 0.7405, 0.7229], ["O", 0.341, 0.6671, 0.9608], ["O", 0.2424, 0.0242, 0.9074], ["Ga", 0.0663, 0.2037, 0.7225], ["Ga", 0.0152, 0.931, 0.7809], ["Ga", 0.4018, 0.7467, 0.7641], ["O", 0.493, 0.4467, 0.8287], ["Ga", 0.6742, 0.0215, 0.6496], ["O", 0.6088, 0.038, 0.6853], ["Ga", 0.5212, 0.5605, 0.7529], ["La", 0.1441, 0.2097, 0.9145], ["O", 0.8903, 0.8946, 0.8105], ["La", 0.288, 0.6539, 0.8848], ["O", 0.0275, 0.4928, 0.9609], ["O", 0.6666, 0.3349, 0.6326], ["O", 0.4731, 0.975, 0.962], ["O", 0.6141, 0.5062, 0.8946], ["O", 0.4931, 0.5056, 0.6305]]}, "definitions": "The barrier for holes is the channel's valence edge less the insulator's, and that for electrons is the insulator's conduction edge less the channel's. By our own rule, the glass's valence edge passes over one filled level for every 20 anions, which in oxides usually puts it 0.2 to 0.7 eV under the highest, and with nitrogen can put it further. Its conduction edge passes over up to as many empty levels that are spread over fewer than ten atoms.", "run_times": ["r²SCAN and HSE06 on the channel's crystal (4 atoms): 11 s on 16 vCPUs (Intel Xeon).", "melt, quench and vibrations of the glass with PET-MAD, 6 runs (105 atoms): 949 to 1,960 s each on 4 vCPUs (AMD EPYC, Intel Xeon).", "r²SCAN relaxation of the glass in the DFT code, 6 runs (105 atoms): 133 to 322 s each on 16 vCPUs (AMD EPYC).", "levels of the glass in the DFT code, once with HSE06 and twice with dielectric-dependent PBE0, 6 runs (105 atoms): 443 to 688 s each on 16 vCPUs (AMD EPYC, Intel Xeon).", "melt and quench of the insulator on the channel with PET-MAD, 10 runs (292 atoms): 711 to 6,301 s each on 16 vCPUs (AMD EPYC, Intel Xeon).", "r²SCAN relaxation of the stack in the DFT code, 10 runs (382 atoms): 344 to 1,364 s each on 16 vCPUs (AMD EPYC, Intel Xeon)."]}